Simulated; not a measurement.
{"formula": "BaCoO2", "space_group": "P3_121", "property": "phonon spectrum", "method": {"name": "harmonic phonons by finite displacements in r²SCAN+U", "program": "The DFT code for the forces and phonopy 4.13 for the interpolation, with our own scripts for the force constants and sums", "known_error": "In our tests of r²SCAN on magnetic insulators, mostly with a U, the highest optical frequency at Γ, without any longitudinal shift, was typically 1% from the measured one and at worst 35% (17 crystals), and the entropy, which lacks the spins' part, up to 22% too low (4)."}, "notes": ["The force constants are from frozen waves at 4 distinct wavevectors, on a superlattice that is at least 11 Å across.", "The LO–TO splitting is from Born charges and ε∞ found by perturbation theory with PBEsol+U, on the crystal as relaxed in PBEsol+U, with a U of 3.32 eV on Co, so the longitudinal modes and the highest frequency are less sure than the rest.", "The sums over the modes are given whether or not the crystal survives to each temperature, and leave out anharmonicity, thermal expansion and the spins' part.", "An instability between the calculated wavevectors could be missed, as could a weak one to a uniform strain.", "The Debye temperature is that of a Debye spectrum with the same mean frequency, and can lie far from the usual one, which rests on the sound waves.", "The dispersion's lines are in the reciprocal axes of the conventional cell, and run from Γ up to the wave that doubles the primitive cell. A point with * is interpolated, which is least sure for the lowest branches, and can make a real mode imaginary. At ζ = 0 the longitudinal modes have their shift for that direction.", "The remaining notes are on the crystal's structure and ground state.", "In our tests on oxides, the gap in r²SCAN with a U missed measured ones by 0.5 eV on average, and was about as often too wide as too narrow.", "r²SCAN+U can choose the wrong magnetic order, or give one to a crystal that really has none."], "structure": {"cell": {"a": 5.886, "c": 6.731}, "sites": [["Ba", "3a", 0.346, 0, "1/3"], ["Co", "3b", 0.4152, 0, "5/6"], ["O", "6c", 0.1258, 0.7001, 0.959]], "relaxed_in": "r²SCAN+U (U = 2.3 eV on Co)", "starting_structure": "a calculated one from the Materials Project"}, "values": {"has_imaginary_modes": false, "highest_frequency_cm-1": 635, "optical_frequencies_at_gamma_cm-1": [75, 75, 95, 99, 99, 110, 138, 140, 140, 154, 172, 172, 190, 190, 207, 207, 213, 215, 238, 250, 265, 265, 266, 282, 282, 315, 315, 504, 504, 508, 521, 627, 627], "frequencies_at_zone_boundary_cm-1": {"M": [45, 55, 62, 70, 74, 80, 85, 91, 97, 132, 142, 144, 153, 164, 171, 178, 186, 211, 216, 222, 229, 246, 248, 264, 264, 278, 287, 322, 326, 364, 502, 513, 523, 601, 614, 629], "L": [51, 60, 66, 69, 81, 87, 91, 98, 109, 126, 129, 129, 166, 166, 174, 188, 201, 209, 211, 222, 234, 236, 246, 252, 272, 279, 287, 304, 343, 365, 505, 513, 522, 586, 611, 633], "A": [52, 61, 61, 65, 91, 91, 101, 101, 110, 130, 143, 143, 149, 149, 172, 197, 201, 201, 209, 224, 224, 246, 251, 251, 270, 270, 275, 288, 359, 359, 499, 508, 508, 603, 603, 635]}, "dispersion_cm-1": {"(ζ, 0, 0)": {"ζ = 0": [0, 0, 0, 75, 75, 95, 99, 100, 110, 138, 140, 148, 154, 171, 181, 190, 196, 207, 210, 213, 215, 238, 250, 265, 266, 277, 282, 314, 315, 329, 504, 508, 521, 585, 627, 628], "ζ = 1/4*": [38, 39, 68, 69, 74, 80, 89, 92, 102, 134, 138, 141, 149, 170, 181, 184, 186, 210, 211, 222, 228, 237, 252, 264, 269, 275, 283, 317, 320, 348, 503, 511, 521, 591, 622, 629], "ζ = 1/2": [45, 55, 62, 70, 74, 80, 85, 91, 97, 132, 142, 144, 153, 164, 171, 178, 186, 211, 216, 222, 229, 246, 248, 264, 264, 278, 287, 322, 326, 364, 502, 513, 523, 601, 614, 629]}, "(ζ, ζ, 0)": {"ζ = 0": [0, 0, 0, 75, 75, 95, 99, 100, 110, 138, 140, 148, 154, 171, 181, 190, 196, 207, 210, 213, 215, 238, 250, 265, 266, 277, 282, 314, 315, 329, 504, 508, 521, 585, 627, 628], "ζ = 1/3*": [45, 45, 59, 69, 69, 82, 94, 94, 94, 131, 139, 139, 164, 165, 165, 179, 200, 200, 218, 218, 232, 250, 250, 269, 271, 271, 276, 330, 330, 359, 504, 518, 518, 606, 606, 631], "ζ = 1/2": [45, 55, 62, 70, 74, 80, 85, 91, 97, 132, 142, 144, 153, 164, 171, 178, 186, 211, 216, 222, 229, 246, 248, 264, 264, 278, 287, 322, 326, 364, 502, 513, 523, 601, 614, 629]}, "(0, 0, ζ)": {"ζ = 0": [0, 0, 0, 75, 75, 95, 99, 99, 110, 140, 140, 150, 154, 171, 171, 190, 190, 207, 207, 215, 222, 239, 265, 265, 266, 282, 282, 315, 315, 349, 504, 504, 508, 583, 627, 627], "ζ = 1/4*": [31, 32, 55, 76, 79, 89, 101, 102, 105, 133, 145, 147, 152, 168, 171, 186, 195, 207, 210, 214, 234, 235, 259, 263, 266, 274, 278, 292, 347, 354, 500, 507, 508, 589, 618, 633], "ζ = 1/2": [52, 61, 61, 65, 91, 91, 101, 101, 110, 130, 143, 143, 149, 149, 172, 197, 201, 201, 209, 224, 224, 246, 251, 251, 270, 270, 275, 288, 359, 359, 499, 508, 508, 603, 603, 635]}}, "density_of_states": {"bin_width_cm-1": 40, "percent_of_modes": [1, 12, 12, 11, 11, 14, 12, 5, 5, 1, 0, 0, 7, 2, 3, 6]}, "mean_frequency_cm-1": 244, "mean_frequency_by_element_cm-1": {"Ba": 99, "Co": 207, "O": 336}, "debye_temperature_of_the_mean_frequency_K": 468, "widest_gap_cm-1": 133, "branch_groups": [{"branches": 9, "range_cm-1": [0, 110], "kinetic_energy_percent": {"Ba": 78, "Co": 13}}, {"branches": 21, "range_cm-1": [123, 366], "kinetic_energy_percent": {"O": 56, "Co": 35}}, {"branches": 3, "range_cm-1": [499, 523], "kinetic_energy_percent": {"O": 88, "Co": 12}}, {"branches": 3, "range_cm-1": [572, 635], "kinetic_energy_percent": {"O": 94}}], "zero_point_energy_meV_per_atom": 45.4, "vibrational_free_energy_meV_per_atom": {"50 K": 45, "100 K": 42, "200 K": 26, "298 K": 1, "600 K": -116, "1000 K": -329}, "vibrational_entropy_J_per_K_mol_atoms": {"50 K": 3.2, "100 K": 9.5, "200 K": 20.5, "298 K": 28.6, "600 K": 44.7, "1000 K": 57.1}, "isochoric_heat_capacity_J_per_K_mol_atoms": {"50 K": 5.9, "100 K": 12.5, "200 K": 19.0, "298 K": 21.6, "600 K": 24.0, "1000 K": 24.6}, "isochoric_specific_heat_at_298_K_J_per_g_K": 0.379, "mean_on_site_force_constant_N_per_m": {"Ba": 100, "Co": 190, "O": 132}, "rms_displacement_along_one_axis_at_298_K_Å": {"Ba": 0.1, "Co": 0.088, "O": 0.113}, "rms_displacement_along_one_axis_at_0_K_Å": {"Ba": 0.039, "Co": 0.043, "O": 0.065}, "rms_displacement_by_axis_at_298_K_Å": {"Ba": {"c": 0.097, "perpendicular to c": 0.102}, "Co": {"c": 0.089, "perpendicular to c": 0.087}, "O": {"c": 0.111, "perpendicular to c": 0.115}}}, "ground_state": {"method": "r²SCAN+U", "program": "dft", "energy_above_hull_meV_per_atom": 0, "magnetic_order": "antiferromagnetic"}, "notes_on_the_results": {"notes": ["The optical frequencies at Γ are without the shift of the longitudinal modes, which takes none above the highest.", "The zone's boundary is listed only where a wave doubles the cell. The softest mode there has 82% of its kinetic energy on Ba and 12% on O. Ba moves furthest.", "The forces are those of its calculated antiferromagnetic order at 0 K."]}, "run_times": {"this_property": ["r²SCAN+U single point, 59 runs (spin-polarised): from 23 s (24 atoms, 72 k-points) to 2.5 min (48 atoms, 36 k-points) on 16 vCPUs, summing to 70 min.", "PBEsol+U single point, 4 runs (24 atoms, 36 k-points, spin-polarised): from 12 s (light settings) to 21 s on 4 vCPUs (AMD EPYC), summing to 69 s.", "PBEsol+U single point (24 atoms, 144 k-points, spin-polarised): 22 s on 16 vCPUs (AMD EPYC).", "PBEsol+U search for the lowest filling of the orbitals, 2 runs (24 atoms, 9 k-points, spin-polarised, light settings): 7 to 34 s each on 4 vCPUs (AMD EPYC).", "PBEsol+U relaxation (24 atoms, 36 k-points, spin-polarised, 5 steps): 18 s on 16 vCPUs (AMD EPYC).", "PBEsol+U single point with band energies, 2 runs (24 atoms, 144 k-points, spin-polarised): 17 s (bands at 4 k-points) and 51 s (bands at 46 k-points) on 16 vCPUs (AMD EPYC).", "PBEsol+U DFPT permittivity and Born charges with their ground state (24 atoms, 50 k-points, 72-point k-mesh for the field's response in a reduced basis, spin-polarised): 6.6 min on 16 vCPUs (AMD EPYC).", "phonopy, phonon spectrum and thermal properties from given force constants (12 atoms): 3 s on 4 vCPUs (AMD EPYC).", "phonopy, phonon density of states from given force constants (12 atoms): 2 s on 4 vCPUs (AMD EPYC).", "phonopy, phonon dispersion from given force constants (12 atoms): 2 s on 4 vCPUs (AMD EPYC).", "Together these used 21 vCPU-hours."]}}